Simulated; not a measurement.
{"formula": "MgHf6Zr", "space_group": "Amm2", "property": "relaxed structure and formation energy", "method": {"name": "r²SCAN", "program": "dft", "known_error": "On alloys and other crystals with few anions or none in our tests, it missed measured formation enthalpies by 0.05 eV per atom and volumes by 1.5% on average. Its competing phases and elements may have used any of our builds. Put on one zero, their energies agreed within 0.13 meV per atom in nine of ten, but about one magnetic run in fifty ended in another state."}, "notes": ["A learned potential took the relaxation's first steps, and DFT finished it. No distortion of lower symmetry was looked for, except any that an order of spins or orbitals brings, so the crystal may be unstable against one.", "The values with spin–orbit coupling rest on a further run, with no atom moved. All the others leave it out.", "The hull is built from a list of measured and predicted phases of these elements, in the same method. Most of those were relaxed by a learned potential and then loosely by DFT, which in a few left the potential's cell as it was.", "In our tests the cohesive energies of 22 transition metals missed by 0.4 eV per atom on average, and a compound carries its elements' errors in proportion.", "The states at the Fermi level are averaged over about 0.1 eV.", "A label such as Hf1 counts that element's sites, in the structure's order.", "The formation energy is relative to hcp Mg, hcp Hf and ω-Zr (lower in r²SCAN than its usual form).", "Our list of phases has no other structure of this formula, so none was compared."], "values": {"formation_energy_eV_per_atom": 0.049, "energy_above_hull_meV_per_atom": 56, "cohesive_energy_eV_per_atom": 5.65, "band_gap_eV": 0.0, "states_at_fermi_level_per_eV_per_atom": 0.61, "unenhanced_sommerfeld_coefficient_mJ_per_K2_per_mol_of_atoms": 1.43, "density_g_per_cm3": 11.03, "volume_Å3_per_atom": 22.32, "magnetic_order": "none", "formation_energy_with_spin_orbit_eV_per_atom": 0.048, "band_gap_with_spin_orbit_eV": 0.0, "states_at_fermi_level_with_spin_orbit_per_eV_per_atom": 0.62, "dimensions_of_bonding": 3, "is_polar": true, "nearest_neighbours_Å": {"Hf–Hf": 3.11, "Mg–Hf": 3.12, "Mg–Zr": 3.13}, "neighbours": {"Mg": "10 Hf at 3.12 to 3.21 Å and 2 Zr at 3.13 Å [anticuboctahedron]", "Hf1": "10 Hf (2 at 3.11, 6 at 3.14 and 2 at 3.25 Å) and 2 Mg at 3.19 Å [anticuboctahedron]", "Hf2": "10 Hf (6 at 3.11, 2 at 3.19 and 2 at 3.20 Å) and 2 Zr at 3.19 Å [anticuboctahedron]", "Hf3": "8 Hf at 3.11 to 3.26 Å, 2 Zr at 3.14 Å and 2 Mg at 3.18 and 3.21 Å [anticuboctahedron]", "Hf4": "2 Mg at 3.12 Å, 8 Hf at 3.13 to 3.20 Å and 2 Zr at 3.19 and 3.20 Å [anticuboctahedron]", "Zr": "2 Mg at 3.13 Å and 10 Hf (4 at 3.14, 4 at 3.19 and 2 at 3.20 Å) [anticuboctahedron]"}, "lowest_mixture_of_other_formulas": [{"formula": "Hf", "share_of_atoms": 0.562}, {"formula": "MgHf", "space_group": "P4/nmm", "share_of_atoms": 0.25, "formation_energy_eV_per_atom": -0.007, "structure_is_from": "Alexandria"}, {"formula": "HfZr2", "space_group": "P6/mmm", "share_of_atoms": 0.188, "formation_energy_eV_per_atom": -0.03, "structure_is_from": "OQMD"}], "energy_above_that_mixture_meV_per_atom": 56}, "structure": {"cell": {"a": 5.053, "b": 6.386, "c": 11.068}, "sites": [["Mg", "2a", 0, 0, 0], ["Hf", "2a", 0, 0, 0.4968], ["Hf", "2b", 0.5, 0, 0.3325], ["Hf", "4d", 0, 0.2444, 0.2503], ["Hf", "4e", 0.5, 0.2506, 0.5827], ["Zr", "2b", 0.5, 0, 0.8327]], "relaxed_in": "r²SCAN", "before_relaxation": {"source": "a calculated one from the Alexandria database", "space_group": "Amm2", "cell": {"a": 5.068, "b": 6.389, "c": 11.079}, "sites": [["Mg", "2a", 0, 0, 0], ["Hf", "2a", 0, 0, 0.4973], ["Hf", "2b", 0.5, 0, 0.333], ["Hf", "4d", 0, 0.2445, 0.2506], ["Hf", "4e", 0.5, 0.2497, 0.5834], ["Zr", "2b", 0.5, 0, 0.8325]]}}, "notes_on_the_results": {"notes": ["No lower state came from starting with parallel spins."]}, "run_times": {"relaxation_and_ground_state": ["The learned potential PET-MAD, first guess at the structure, which DFT may not use (8 atoms): 12 s on 4 vCPUs (AMD EPYC).", "r²SCAN single point, 5 runs (8 atoms): from 29 s (48 k-points, spin-polarised) to 67 s (504 k-points) on 4 vCPUs (Intel Xeon), summing to 4.0 min.", "r²SCAN relaxation (8 atoms, 252 k-points, 5 steps): 34 s on 16 vCPUs (Intel Xeon).", "r²SCAN single point with band energies (8 atoms, 252 k-points, bands at 220 k-points): 53 s on 16 vCPUs (Intel Xeon).", "r²SCAN single point with density of states (8 atoms, 150 k-points, 1,200-point k-mesh for the density of states): 24 s on 16 vCPUs (Intel Xeon).", "r²SCAN+SOC single point with density of states (8 atoms, 150 k-points, 1,200-point k-mesh for the density of states): 91 s on 16 vCPUs (Intel Xeon).", "Together these used 70 vCPU-minutes."]}}